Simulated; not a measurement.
{"formula": "SrWON2", "space_group": "P1", "property": "electric field gradients and quadrupole couplings", "method": {"name": "r²SCAN", "program": "dft", "known_error": "In our tests on 74 crystals, 83 quadrupole couplings of various elements lay typically 10% from the measured ones, and within 25% four times in five, though small ones can be far off."}, "notes": ["The gradients are for atoms at rest. Vzz is the tensor's principal value of largest size. A coupling is the size of eQVzz/h, for the isotope's tabulated quadrupole moment Q (Stone, IAEA, INDC(NDS)-0833, 2021). A site's number counts its element's sites in the structure's order.", "Spin–orbit coupling is left out, which can move the gradients at and beside W. In our tests it moved some heavy elements' by next to nothing, and Bi's in Bi₂Se₃ by over half.", "We haven't compared a gradient at W1, W2, W3 and W4 with measurement, so the known error doesn't cover it."], "caution": "Some of these results are doubtful; see the notes after them.", "structure": {"cell": {"a": 5.613, "b": 5.664, "c": 9.802, "alpha": 74.53, "beta": 73.71, "gamma": 60.72}, "sites": [["Sr", "1a", 0, 0, 0], ["Sr", "1a", 0.2345, 0.2729, 0.2445], ["Sr", "1a", 0.4874, 0.5349, 0.4836], ["Sr", "1a", 0.7432, 0.7678, 0.7451], ["W", "1a", 0.1028, 0.1576, 0.6115], ["W", "1a", 0.386, 0.3946, 0.8575], ["W", "1a", 0.6352, 0.6164, 0.1075], ["W", "1a", 0.8409, 0.9211, 0.3731], ["O", "1a", 0.2469, 0.7507, 0.2658], ["O", "1a", 0.2693, 0.1867, 0.7797], ["O", "1a", 0.4949, 0.0039, 0.036], ["O", "1a", 0.773, 0.7159, 0.2675], ["N", "1a", 0.0091, 0.5044, 0.5214], ["N", "1a", 0.2609, 0.7146, 0.7431], ["N", "1a", 0.4762, 0.5272, 0.0013], ["N", "1a", 0.5114, 1.0057, 0.5053], ["N", "1a", 0.7396, 0.2472, 0.2466], ["N", "1a", 0.7596, 0.2258, 0.7665], ["N", "1a", 0.9836, 0.507, 1.0007], ["N", "1a", 0.9972, 0.029, 0.4967]], "relaxed_in": "r²SCAN", "starting_structure": "a calculated one from the Open Quantum Materials Database"}, "values": {"sites": {"Sr1": {"Vzz_1e21_V_per_m2": 1.18, "asymmetry": 0.62, "isotope": "87Sr", "quadrupole_coupling_size_MHz": 8.72, "highest_NQR_line_MHz": 1.41}, "Sr2": {"Vzz_1e21_V_per_m2": -2.83, "asymmetry": 0.45, "isotope": "87Sr", "quadrupole_coupling_size_MHz": 20.9, "highest_NQR_line_MHz": 3.42}, "Sr3": {"Vzz_1e21_V_per_m2": 1.98, "asymmetry": 0.3, "isotope": "87Sr", "quadrupole_coupling_size_MHz": 14.6, "highest_NQR_line_MHz": 2.41}, "Sr4": {"Vzz_1e21_V_per_m2": 1.94, "asymmetry": 0.52, "isotope": "87Sr", "quadrupole_coupling_size_MHz": 14.3, "highest_NQR_line_MHz": 2.33}, "W1": {"Vzz_1e21_V_per_m2": 11.0, "asymmetry": 0.27}, "W2": {"Vzz_1e21_V_per_m2": 19.3, "asymmetry": 0.52}, "W3": {"Vzz_1e21_V_per_m2": 14.2, "asymmetry": 0.24}, "W4": {"Vzz_1e21_V_per_m2": -16.5, "asymmetry": 0.68}, "O1": {"Vzz_1e21_V_per_m2": 5.22, "asymmetry": 0.18, "isotope": "17O", "quadrupole_coupling_size_MHz": 3.23, "highest_NQR_line_MHz": 0.964}, "O2": {"Vzz_1e21_V_per_m2": 5.97, "asymmetry": 0.09, "isotope": "17O", "quadrupole_coupling_size_MHz": 3.69, "highest_NQR_line_MHz": 1.11}, "O3": {"Vzz_1e21_V_per_m2": 4.59, "asymmetry": 0.36, "isotope": "17O", "quadrupole_coupling_size_MHz": 2.84, "highest_NQR_line_MHz": 0.832}, "O4": {"Vzz_1e21_V_per_m2": 5.37, "asymmetry": 0.11, "isotope": "17O", "quadrupole_coupling_size_MHz": 3.32, "highest_NQR_line_MHz": 0.994}, "N1": {"Vzz_1e21_V_per_m2": -2.91, "asymmetry": 0.72, "Vzz_axis": "towards a neighbouring W", "isotope": "14N", "quadrupole_coupling_size_MHz": 1.44, "highest_NQR_line_MHz": 1.34}, "N2": {"Vzz_1e21_V_per_m2": -3.35, "asymmetry": 0.61, "Vzz_axis": "towards a neighbouring W", "isotope": "14N", "quadrupole_coupling_size_MHz": 1.66, "highest_NQR_line_MHz": 1.5}, "N3": {"Vzz_1e21_V_per_m2": 2.08, "asymmetry": 0.14, "Vzz_axis": "at 90° to its shortest bond (to W)", "isotope": "14N", "quadrupole_coupling_size_MHz": 1.03, "highest_NQR_line_MHz": 0.805}, "N4": {"Vzz_1e21_V_per_m2": 2.25, "asymmetry": 0.54, "Vzz_axis": "at 82° to its shortest bond (to W)", "isotope": "14N", "quadrupole_coupling_size_MHz": 1.11, "highest_NQR_line_MHz": 0.983}, "N5": {"Vzz_1e21_V_per_m2": 1.85, "asymmetry": 0.34, "Vzz_axis": "at 88° to its shortest bond (to W)", "isotope": "14N", "quadrupole_coupling_size_MHz": 0.913, "highest_NQR_line_MHz": 0.763}, "N6": {"Vzz_1e21_V_per_m2": 2.2, "asymmetry": 0.53, "Vzz_axis": "at 85° to its shortest bond (to W)", "isotope": "14N", "quadrupole_coupling_size_MHz": 1.09, "highest_NQR_line_MHz": 0.96}, "N7": {"Vzz_1e21_V_per_m2": -2.08, "asymmetry": 0.85, "Vzz_axis": "towards a neighbouring W", "isotope": "14N", "quadrupole_coupling_size_MHz": 1.03, "highest_NQR_line_MHz": 0.991}, "N8": {"Vzz_1e21_V_per_m2": 2.82, "asymmetry": 0.21, "Vzz_axis": "at 90° to its shortest bond (to W)", "isotope": "14N", "quadrupole_coupling_size_MHz": 1.4, "highest_NQR_line_MHz": 1.12}}}, "ground_state": {"method": "r²SCAN", "program": "dft", "energy_above_hull_meV_per_atom": 0, "magnetic_order": "none"}, "notes_on_the_results": {"notes": ["By Löwdin's projections, N1's p orbital along the axis of Vzz holds 1.42 electrons, and the two across it 1.34 each on average; N2's p orbital along the axis of Vzz holds 1.41 electrons, and the two across it 1.32 each on average; N8's p orbital along the axis of Vzz holds 1.30 electrons, and the two across it 1.41 each on average. These counts move charge from anions to cations, so they compare only between sites with like neighbours, and to about 0.03 electron. In our tests an imbalance of under 0.2 electron followed the gradient poorly.", "Where the asymmetry is near 1, Vzz's sign and axis say little.", "The remaining notes are on the crystal's structure and ground state.", "At its size, the gap in r²SCAN is typically 20 to 40% too narrow, by our tests, and can be under half the real one."]}, "run_times": {"this_property": ["r²SCAN single point with electric field gradients (20 atoms, 168 k-points): 21 s on 16 vCPUs (AMD EPYC).", "r²SCAN single point (20 atoms, 168 k-points): 28 s on 16 vCPUs (AMD EPYC).", "Together these used 13 vCPU-minutes."]}}